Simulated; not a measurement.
{"formula": "MgPt2B", "space_group": "P6_222", "property": "plasma frequency and Fermi velocity", "method": {"name": "r²SCAN", "program": "The DFT code and BoltzTraP2 26.3.1", "known_error": "In our tests on 28 metals, its plasma frequencies missed the measured ones by 13% in the median and were mostly too high, most of all in the magnets Fe and FeSn, at 1.7 and 2.6 times the measured."}, "notes": ["BoltzTraP2 interpolated the bands from 252 irreducible k-points. The sums over the Fermi surface are at 300 K, without spin–orbit coupling. The plasma frequency is Drude's, unscreened. All electrons are taken to have one mean free path λ, which isn't calculated. Correlations that make electrons heavier are left out."], "values": {"plasma_frequency_eV": 4.56, "rms_fermi_velocity_1e5_m_per_s": 5.5, "resistivity_times_mean_free_path_1e-16_ohm_m2": 13.8, "lowest_plasma_frequency_eV": 4.5, "highest_plasma_frequency_eV": 4.59, "resistivity_times_mean_free_path_along_best_axis_1e-16_ohm_m2": 13.5, "resistivity_times_mean_free_path_along_worst_axis_1e-16_ohm_m2": 14.4}, "structure": {"cell": {"a": 5.221, "c": 7.573}, "sites": [["Mg", "3c", 0.5, 0, 0], ["Pt", "6i", 0.1477, 0.2954, 0], ["B", "3d", 0.5, 0, 0.5]], "relaxed_in": "r²SCAN", "starting_structure": "a calculated one, made by putting other elements into a structure from the Materials Project or the Crystallography Open Database and relaxing it with the learned potential PET-OMat"}, "ground_state": {"method": "r²SCAN", "program": "dft", "energy_above_hull_meV_per_atom": 52, "magnetic_order": "none"}, "notes_on_the_results": {"notes": ["The plasma frequency is 4.59 eV in the ab plane and 4.50 along c, with a root mean square of 4.56. On their own k-mesh, these sums have 0.39 states per eV and atom at the Fermi level.", "The resistivity times λ is 13.5 × 10⁻¹⁶ Ω m² in the ab plane and 14.4 along c, with a harmonic mean of 13.8."]}, "run_times": {"this_property": ["r²SCAN single point with band energies (12 atoms, 384 k-points, bands at 48 k-points): 25 s on 4 vCPUs (AMD EPYC).", "r²SCAN single point with band energies, 4 runs (12 atoms, 384 k-points): from 14 s (bands at 105 k-points) to 24 s (bands at 320 k-points) on 16 vCPUs (AMD EPYC), summing to 80 s.", "BoltzTraP2, band interpolation and Boltzmann transport, 3 runs (12 atoms, 6 bands): from 6 s (252 irreducible k-points) to 7 s (105 irreducible k-points) on 4 vCPUs (AMD EPYC), summing to 20 s.", "Together these used 24 vCPU-minutes."]}}